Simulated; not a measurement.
{"formula": "Ti3O3N2", "space_group": "Cm", "property": "elastic stiffness", "method": {"name": "r²SCAN, from the stresses under strains of about 1% with the atoms relaxed, at 0 K", "program": "dft", "known_error": "In our tests of r²SCAN on semiconductors and insulators without moments, the bulk modulus was typically 6% from the measured one (167 crystals), and the shear modulus 4%, mostly too high (57)."}, "notes": ["The constants are the independent ones, in Voigt's notation, with x along a and y in the plane of a and b.", "The first three moduli are a polycrystal's, as Hill's means of Reuss's and Voigt's bounds, and they give the sound speeds and the Debye temperature. The hydrostatic bulk modulus is a single crystal's, in the limit of zero pressure. The minimum conductivity is Cahill's estimate of what vibrations alone would carry in the same solid fully disordered, at high temperature, and isn't the crystal's.", "An elastically stable crystal can still have unstable vibrations.", "The remaining notes are on the crystal's structure and ground state.", "The gap in r²SCAN is typically 20 to 30% too narrow, by our tests."], "values": {"bulk_modulus_GPa": 204, "shear_modulus_GPa": 93.4, "young_modulus_GPa": 243, "poisson_ratio": 0.3, "elastically_stable": true, "elastic_constants_GPa": {"C11": 326, "C12": 159, "C13": 94.9, "C22": 375, "C23": 146, "C33": 354, "C44": 130, "C55": 88.0, "C66": 54.3, "C15": 7.2, "C25": 3.3, "C35": -1.3, "C46": 0.1}, "density_g_per_cm3": 4.0, "hydrostatic_bulk_modulus_GPa": 203, "bulk_modulus_bounds_GPa": [203, 206], "shear_modulus_bounds_GPa": [88.6, 98.1], "universal_anisotropy_index": 0.55, "bulk_over_shear_modulus": 2.19, "young_moduli_along_x_y_z_GPa": [254, 266, 293], "linear_compressibilities_along_x_y_z_per_TPa": [2.0, 1.11, 1.83], "longitudinal_sound_speed_km_per_s": 9.06, "transverse_sound_speed_km_per_s": 4.83, "mean_sound_speed_km_per_s": 5.4, "debye_temperature_K": 714, "minimum_lattice_thermal_conductivity_W_per_m_K": 2.1}, "structure": {"cell": {"a": 9.694, "b": 3.821, "c": 9.836, "beta": 90.53}, "sites": [["Ti", "2a", 0, 0, 0], ["Ti", "2a", 0.0014, 0, 0.3748], ["Ti", "2a", 0.0543, 0, 0.6832], ["Ti", "2a", 0.6549, 0, 0.1916], ["Ti", "2a", 0.7138, 0, 0.4907], ["Ti", "2a", 0.7195, 0, 0.8739], ["O", "2a", 0.5389, 0, 0.0047], ["O", "2a", 0.6077, 0, 0.6855], ["O", "2a", 0.807, 0, 0.0492], ["O", "2a", 0.8089, 0, 0.3159], ["O", "2a", 0.8961, 0, 0.8117], ["O", "2a", 0.9017, 0, 0.5518], ["N", "2a", 0.0918, 0, 0.1791], ["N", "2a", 0.1591, 0, 0.8622], ["N", "2a", 0.1647, 0, 0.5137], ["N", "2a", 0.5487, 0, 0.3611]], "relaxed_in": "r²SCAN", "starting_structure": "a calculated one from the Alexandria database"}, "ground_state": {"method": "r²SCAN", "program": "dft", "energy_above_hull_meV_per_atom": 10, "magnetic_order": "none"}, "run_times": {"this_property": ["r²SCAN relaxation in a fixed cell for the elastic constants, 9 runs (16 atoms, 108 k-points): from 16 s (3 steps) to 32 s (6 steps) on 16 vCPUs (AMD EPYC), summing to 3.8 min."]}}